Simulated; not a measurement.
{"formula": "SrAu4Zn2Al", "space_group": "R-3m", "property": "optical response and colour of a metal", "method": {"name": "r²SCAN", "program": "dft", "known_error": "In our tests on 21 metals, its reflectance near 633 nm missed the measured one by 4 percentage points in the median, but by 19 to 28 in copper, TiN and AuAl₂, and in an earlier test by 38 in VN."}, "notes": ["The spectrum is that of independent particles, without local fields or spin–orbit coupling. The free electrons' damping isn't calculated, but taken as 0.1 eV. The transitions between bands are smeared by 0.1 eV, and their lifetimes, which would smooth peaks and dips, are left out.", "A reflectance is a flat surface's at normal incidence, and the colour is that of its mirror reflection in daylight. They and ε are means over polarisations. The film is free-standing and has that mean ε, and the sunlight is AM1.5G. The sphere is far smaller than the wavelength, and a value for a range is a mean over photon energy. The dip is the lowest clear local minimum from 390 to 750 nm, and its place is only rough.", "r²SCAN puts the filled d bands of Au too high, so any transitions from them begin too low, in a true metal by some tenths of an eV.", "The lowest plasmon is taken as the first energy at which ε₁ rises through zero with an ε₂ under 2, or under 5 if that zero is sharp. The strongest peak of energy loss can lie far higher. Over 8 eV ε₁ often grazes zero, so the plasmon can be many eV wide, and another zero could have counted. Its energy hasn't been tested against measurement."], "values": {"unscreened_plasma_energy_of_free_electrons_eV": 5.97, "least_unscreened_plasma_energy_over_polarisations_eV": 3.55, "polarisation_of_plasmon_and_onset": "across c", "lowest_plasmon_eV": 11.65, "interband_onset_eV": null, "reflectance_percent": {"450 nm": 69, "550 nm": 65, "633 nm": 70, "650 nm": 71}, "permittivity_at_633_nm": {"ε1": -7.6, "ε2": 19}, "dip_in_reflectance": {"wavelength_nm": 570, "reflectance_percent": 65}, "interband_ε2": {"0.5 eV": 49, "0.75 eV": 65, "1 eV": 36, "1.25 eV": 28, "1.5 eV": 21, "2 eV": 19, "3 eV": 7.3, "5 eV": 4.1}, "plasmonic_quality_−ε1/ε2_at_633_nm": 0.39, "colour_CIELAB": {"L*": 85, "a*": 3, "b*": -2, "C*": 4}, "sunlight_absorbed_by_an_opaque_piece_percent": 27, "daylight_through_a_10_nm_film_percent": 21, "width_of_hyperbolic_range_eV": 0.0, "absorption_of_a_small_sphere_in_water_um2_per_um3": {"400 to 700 nm": 15, "700 to 1350 nm": 2.9}, "mean_interband_ε2_from_800_to_2500_nm": 40}, "structure": {"cell": {"a": 4.421, "c": 27.826}, "sites": [["Sr", "3a", 0, 0, 0], ["Au", "6c", 0, 0, 0.1373], ["Au", "6c", 0, 0, 0.4061], ["Zn", "6c", 0, 0, 0.243], ["Al", "3b", 0, 0, 0.5]], "relaxed_in": "r²SCAN", "starting_structure": "a calculated one from the Alexandria database"}, "ground_state": {"method": "r²SCAN", "program": "dft", "energy_above_hull_meV_per_atom": 92, "magnetic_order": "none"}, "notes_on_the_results": {"notes": ["The free electrons' plasma energy is 5.97 eV (6.9 across c and 3.5 along c). The plasmon is given for light polarised across c, where the crystal conducts best. That polarisation's ε₁ first rises through zero at 7.25 eV, but with an ε₂ of 2.5 that is too damped to count as a plasmon. With such a loss a zero counts only if its width is under a fifth of its energy, and this one's width is 4.30 eV. The lowest zero that is sharp, or has little loss, is the plasmon at 11.65 eV.", "Up to 8 eV, the mean ε₂ of the transitions between bands has local peaks of 68 at 0.7 eV and 4.2 at 5.2 eV. For light polarised across c, the ε₂ of the transitions between bands is already over 1 at 0.3 eV, the lowest energy that is looked at, so no onset is given. A clear window, in which it stays under 1 just above the plasmon, is looked for only where the plasmon lies under 5 eV.", "At 633 nm, by axis, ε is −13 + 9.9i across c and 2.1 + 39i along c. Depending on the polarisation, it reflects 73% across c and 63% along c, a contrast of 10 points.", "Between 0.5 and 5 eV, a small sphere of it in water absorbs with its most prominent peak at 4.14 eV, where its cross-section for each volume is 129 μm² per μm³ and ε is −3.0 + 3.0i for the polarisation that absorbs most. The sphere's plasmon needs ε₁ near −3.5 and a small ε₂.", "From 0.89 eV to 1.99 eV, ε₁ is negative for one polarisation and positive for another, and that is the widest of several such stretches. But to count as hyperbolic it has to be larger in size than ε₂ in both, and no such range is 0.05 eV wide. Within that stretch it comes nearest at 1.76 eV, where ε is −20 + 9.9i across c and 10 + 30i along c."]}, "run_times": {"this_property": ["r²SCAN single point with independent-particle optics (8 atoms, 400 k-points, 109 bands, k·p interpolation between the k-points): 1.9 min on 4 vCPUs (Intel Xeon)."]}}